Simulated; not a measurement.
{"formula": "Au2AgGe", "space_group": "P4/mmm", "property": "orbital make-up of the electronic states", "method": {"name": "r²SCAN, with Löwdin's projections of the states", "program": "our DFT code", "known_error": "In our tests on 61 crystals, our DFT code and VASP agreed within 0.05 eV on a centre and 1 point on a share nine times in ten, but another choice of orbitals often changes a share by 10 to 60% of itself, and typically moves a centre by 0.1 eV, or by 0.3 for an early metal's d and 0.7 for a metal's p."}, "notes": ["Our DFT code projects the states on free atoms' orbitals, made orthogonal by Löwdin's method, and our own script averages over energy, so counts and shares are approximate.", "A shell's centre is the mean energy of the middle 80% of its filled states, over all its element's atoms, and its marks are the means around their 10% and 90% points. Its count includes its share of the bonds, so a formally empty shell has one too.", "Energies are from the Fermi level, and states are counted down to −12 eV, or −17 for Ge 4s and Ge 4p. A shell may have gaps between its marks, so its centre is a mean and needn't be a level. Weight in a distant band can pull a mark far out, and the centre too.", "Densities of states are of both spins, and are converged to about 5%, except beside narrow peaks and in dips. Those at the Fermi level are averaged over about 0.1 eV, so beside a steep edge they take in its tail.", "The rest of the states lies in shells that aren't named, such as most elements' outer s, or in no orbital, as between the atoms. Most metals' empty p shells aren't projected on, so their neighbours' counts and shares take in part of that weight.", "These states are calculated without spin–orbit coupling, which would split Au 5d."], "structure": {"cell": {"a": 3.517, "c": 5.74}, "sites": [["Au", "2g", 0, 0, 0.251], ["Ag", "1c", 0.5, 0.5, 0], ["Ge", "1d", 0.5, 0.5, 0.5]], "relaxed_in": "r²SCAN", "starting_structure": "a calculated one from the Alexandria database"}, "values": {"filled_shells": {"Au 5d": {"electrons_per_atom": 9.7, "centre_eV": -4.53, "lower_mark_eV": -6.2, "upper_mark_eV": -2.9}, "Ag 4d": {"electrons_per_atom": 9.8, "centre_eV": -4.73, "lower_mark_eV": -6.1, "upper_mark_eV": -3.1}, "Ge 4s": {"electrons_per_atom": 1.8, "centre_eV": -7.92, "lower_mark_eV": -10.8, "upper_mark_eV": -1.6}, "Ge 4p": {"electrons_per_atom": 2.7, "centre_eV": -4.05, "lower_mark_eV": -7.3, "upper_mark_eV": -0.6}}, "states_at_the_fermi_level_per_eV_per_atom": 0.29, "mean_states_per_eV_per_atom_in_ranges_from_the_fermi_level": {"−1.5 to 0 eV": 0.33, "−0.3 to 0 eV": 0.32, "0 to 0.3 eV": 0.27, "0 to 1.5 eV": 0.29}, "shares_at_the_fermi_level_percent": {"Ge 4p": 38, "Au 5d": 15, "Ge 4s": 6, "Ag 4d": 4, "the rest": 37}, "states_at_the_fermi_level_per_eV_per_atom_of_its_element": {"Au 5d": 0.087, "Ag 4d": 0.051, "Ge 4s": 0.066, "Ge 4p": 0.44}}, "ground_state": {"method": "r²SCAN", "program": "our DFT code", "energy_above_hull_meV_per_atom": 128, "magnetic_order": "none"}, "notes_on_the_results": {"notes": ["Within 1.5 eV of the Fermi level the density of states, per eV and atom and averaged over about 0.1 eV, is highest (0.37) at −1.05 eV. Within 1.5 eV of the Fermi level it is lowest (0.21) at +0.45 eV."]}, "run_times": {"this_property": ["Our DFT code, r²SCAN single point with density of states (4 atoms, 600 k-points, 4,332-point k-mesh for the density of states): 22 s on 4 vCPUs (Intel Xeon)."]}}